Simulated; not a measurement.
{"title": "On fluorinated monoclinic ZrO₂(-111), with 18.0 F per nm², one Zr atom takes 1 CO", "sort": "ligand addition", "process": "A model of a step in thermal atomic layer etching. Materials and reagents are varied systematically, so this pair needn't be a known or workable etch.", "surface": "fluorinated monoclinic ZrO₂(-111), with 18.0 F per nm². The reacting atom is one of the top Zr atoms, chosen for its bonds to F. As prepared it has 5 F and 3 O as neighbours, of which 1 F is terminal. But the starting surface here is a rebuilt form that a search found, 0.85 eV below the prepared one in r²SCAN+rVV10, in which the Zr atom has already come out onto the surface, 6.4 Å from its site, and has 6 F as neighbours. An O and an F have also traded sites 8 Å from that atom, which gives 0.2 eV of that gain.", "notation": "Each energy is that of its equation's right side less the left, so it's negative where energy is released. What isn't in square brackets is a gas.", "series": [{"series": "On fluorides and fluorinated surfaces, a metal atom takes 1 CO", "what_changes": "the surface", "here": "fluorinated monoclinic ZrO₂(-111), with 18.0 F per nm²"}, {"series": "On fluorinated monoclinic ZrO₂(-111), with 18.0 F per nm², one Zr atom takes 1 of a neutral base", "what_changes": "the ligand", "here": "CO"}, {"series": "On fluorinated monoclinic ZrO₂(-111), with 18.0 F per nm², one Zr atom takes one CO after another", "what_changes": "their number", "here": 1}], "method": {"slab": "The slab was cut from the bulk crystal, with 3 trilayers, of which the lowest is held. Some of the top layer's O were each exchanged for two F, at places that were sought with the learned potential PET-MAD and ranked in r²SCAN+rVV10. That layer is an oxyfluoride, with about a quarter of the F below the surface. Its back has the same ending, which is held too. For this record DFT relaxed all but the 48 held atoms of the slab's 132 (Zr₃₆O₄₈F₄₈), in a periodic cell of 11.97 by 12.18 Å at 114° (1.33 nm²) that is 30 Å high.", "dft": "Plane-wave PAW DFT in our DFT code, with a cutoff of 570 eV (around which the plane waves fade out), the Γ point alone, Gaussian smearing of 0.02 eV and a dipole correction. Each gas is one molecule in a box, at the same cutoff. Structures were converged on r²SCAN+rVV10's own forces, to 0.03 eV/Å unless a doubt says otherwise, by our optimiser, in which a learned potential only chooses the next point. Each energy is then a single point with a search for lower electronic states, magnetic ones included. The values in HSE06-D3(BJ), rev-vdW-DF2, RPBE and ωB97M-V are such single points on r²SCAN+rVV10's structures, and not those methods' own minima or saddles. RPBE has no dispersion term, so can put a state that dispersion binds, as it does a large adsorbed molecule, far too high.", "search": "Each changed surface was searched with the potential PET-MAD-S 1.6, learned from r²SCAN without spin, with D3(BJ) added, in 480 to 768 relaxations from random starts, short hot dynamics, ligands placed anew and hops of anions. Only forms in which every ligand is whole and bonded to the reacting atom, and no other metal atom has moved by over 1.6 Å, were counted. Those counts include a deeper search, from new starts and with more moves of anions, for the starting surface, the surface with 1 CO on its Zr atom and the surface without its Zr atom and 4 F. The prepared surface stays the start unless DFT puts another form over 0.1 eV lower. A further search began from a form of the state before that DFT had relaxed. The vacancy was also searched without the limit on moves, which found nothing over 0.1 eV below the given form. More starts were then made from these states' forms and their relatives' (with other ligands, or more or fewer, on this slab or a like one), and most were first relaxed and ranked with a second learned potential. Such a start led DFT to the given form of [the starting surface] and [the surface without its Zr atom and 4 F]. This record's counts and times leave out that ranking, and the starts that weren't kept. Molecules' shapes and spins were searched with the learned potential OrbMol-v2. DFT relaxed the lowest one or few of each, and its own lowest is given. A lower form may exist."}, "known_errors": ["This sort of step hasn't been checked against measurements on surfaces.", "A search with twice the effort and another seed led DFT to a form of one of the changed surfaces over 0.1 eV lower in 11 of 46 repeated cases (by up to 1.33 eV). Those repeats were made without any deeper search. On halides, slabs with 1.5 to 2.1 times the atoms changed 12 cases' energies by 0.076 eV on average (2.1% of their mean size), and by at most 0.22. VASP, on the same structures and where it found the same total moments, changed 26 cases' energies by 0.035 eV on average (1.3% of their mean size), and by at most 0.18. A finer k-mesh changed 24 cases' energies by 0.007 eV on average (0.2% of their mean size), and by at most 0.08.", "With two or more ligands on the atom, one search alone can miss a far lower form. ", "Molecules and crystals passed our check of the changes between like cases, against measured or tabulated enthalpies, which include the vibrations that these energies lack. r²SCAN+rVV10's mean errors, with their shares of the enthalpies' mean size, were 0.17 eV (5%) for 19 sublimations of halides, 0.10 eV (9%) for 13 gaseous dimers and adducts, 0.31 eV (33%) for 9 gas reactions that each exchange two to four F for Cl (half of it from InF₃ alone) and 0.33 eV (35%) for 4 reactions that form gaseous acetylacetonates. In the first two groups its values mostly lie above the enthalpies. On r²SCAN+rVV10's structures the four shares were 4, 8, 50 and 52% in HSE06-D3(BJ); 11, 10, 39 and 46% in rev-vdW-DF2; 43, 42, 41 and 53% in RPBE; 4, 5, 35 and 24% in ωB97M-V.", "Energies are electronic ones, extrapolated to no smearing, with no zero-point, thermal or entropy terms and no spin–orbit coupling. They hold for this slab and coverage, and the slab's size wasn't varied for this case.", "These are differences between minima. No barrier was calculated, nor any decomposition of the ligands, and each gas is the one written molecule, though some would condense or form larger ones."], "values": [{"quantity": "energy to take up the last ligand", "definition": "[the starting surface] + CO → [the surface with 1 CO on its Zr atom]", "eV": {"r²SCAN+rVV10": -0.39, "HSE06-D3(BJ)": -0.37, "rev-vdW-DF2": -0.21, "RPBE": 0.66, "ωB97M-V": -0.39}, "agreement": "The 4 methods with dispersion agree on the sign, and span 0.18 eV, or 46% of r²SCAN+rVV10's value. RPBE, without dispersion, has the opposite sign to r²SCAN+rVV10."}, {"quantity": "energy for the atom to leave with its ligands", "definition": "[the surface with 1 CO on its Zr atom] → [the surface without its Zr atom and 4 F] + ZrF₄(CO)", "eV": {"r²SCAN+rVV10": 2.71, "HSE06-D3(BJ)": 2.54, "rev-vdW-DF2": 2.03, "RPBE": 0.13, "ωB97M-V": 2.8}, "agreement": "The 4 methods with dispersion agree on the sign, and span 0.77 eV, or 28% of r²SCAN+rVV10's value. RPBE, without dispersion, has the same sign as r²SCAN+rVV10."}, {"quantity": "energy for the atom to leave as its plain halide", "definition": "[the starting surface] → [the surface without its Zr atom and 4 F] + ZrF₄", "eV": {"r²SCAN+rVV10": 2.66, "HSE06-D3(BJ)": 2.46, "rev-vdW-DF2": 2.09, "RPBE": 0.89, "ωB97M-V": 2.71}, "agreement": "The 4 methods with dispersion agree on the sign, and span 0.62 eV, or 23% of r²SCAN+rVV10's value. RPBE, without dispersion, has the same sign as r²SCAN+rVV10."}, {"quantity": "energy of the whole removal from this site", "definition": "[the starting surface] + CO → [the surface without its Zr atom and 4 F] + ZrF₄(CO)", "eV": {"r²SCAN+rVV10": 2.32, "HSE06-D3(BJ)": 2.17, "rev-vdW-DF2": 1.82, "RPBE": 0.79, "ωB97M-V": 2.41}, "agreement": "The 4 methods with dispersion agree on the sign, and span 0.59 eV, or 25% of r²SCAN+rVV10's value. RPBE, without dispersion, has the same sign as r²SCAN+rVV10."}], "notes": ["In the search for the surface with 1 CO on its Zr atom, the learned potential met a form 0.12 eV below its own lowest, in which a ligand was no longer bonded to the reacting atom, and which DFT didn't calculate. That form was passed over, so the state may be metastable.", "With 1 CO, 1 of the surface's own O has changed site. That state's energy includes this, on which the methods can differ much."], "states": {"about": "All of these are r²SCAN+rVV10's, unless a key names another method. An atom's number is its place in the cell, and a bonded neighbour is any atom within about 1.3 times the sum of the covalent radii. A slab's gap and edges are those of the whole thin slab at its k-points, surface states and underside included, so they aren't the material's own. Where a molecule has no bound empty level, its LUMO is a state of its box. The dipole is the whole cell's, and is positive where its positive end is on top. Numbers differ from state to state. Positions are those of the reacting atom, its ligands and their bonded neighbours, or of the atoms around a vacancy, with the vacuum along +z.", "each": [{"state": "the starting surface", "formula": "Zr₃₆O₄₈F₄₈", "other_starts_relaxed_by_dft_lie_higher_by_eV": [0.19, 0.33, 0.33, 0.37, 0.37, 0.43, 0.43, 0.85], "bonded_neighbours_Å": {"Zr112": "F128 1.89, F131 1.89, F95 1.90, F124 2.22, F130 2.22, F127 2.24"}, "bonds_that_tie_it_to_the_surface_Å": {"Zr112": [2.22, 2.22, 2.24]}, "bader_charges_e": {"Zr112": 2.82}, "gap_eV": {"r²SCAN+rVV10": 4.6, "HSE06-D3(BJ)": 5.74}, "band_edges_from_the_vacuum_eV": {"r²SCAN+rVV10": {"highest_filled": -9.79, "lowest_empty": -5.18}, "HSE06-D3(BJ)": {"highest_filled": -10.65, "lowest_empty": -4.91}}, "dipole_e_Å": -0.2, "positions_Å": "F95 0.27 -3.77 18.82; Zr112 -0.48 -2.16 18.16; F124 -1.20 -0.70 16.65; F127 0.88 -2.41 16.40; F128 -1.99 -1.82 19.26; F130 -1.85 -3.40 16.92; F131 0.73 -0.84 18.77"}, {"state": "the surface with 1 CO on its Zr atom", "formula": "Zr₃₆CO₄₉F₄₈", "other_starts_relaxed_by_dft_lie_higher_by_eV": [0.19, 0.25, 0.29, 0.39, 0.95, 0.95, 1.02, 1.09], "bonded_neighbours_Å": {"Zr112": "F100 1.89, F115 1.89, F130 2.02, F122 2.10, F121 2.12, C133 2.55"}, "bonds_that_tie_it_to_the_surface_Å": {"Zr112": [2.02, 2.1, 2.12]}, "ligands'_bonds_to_metal_atoms_Å": ["CO: C133–Zr112 2.55"], "rise_from_its_starting_place_Å": -0.19, "bader_charges_e": {"Zr112": 2.82, "C133": 1.18, "sum over the ligands": 0.07}, "gap_eV": {"r²SCAN+rVV10": 4.57, "HSE06-D3(BJ)": 5.71}, "band_edges_from_the_vacuum_eV": {"r²SCAN+rVV10": {"highest_filled": -8.71, "lowest_empty": -4.14}, "HSE06-D3(BJ)": {"highest_filled": -9.56, "lowest_empty": -3.85}}, "dipole_e_Å": 0.61, "positions_Å": "F100 0.57 -3.18 19.11; Zr112 -0.47 -2.08 17.97; F115 -1.50 -1.18 19.27; F121 -1.05 -0.58 16.59; F122 0.94 -2.40 16.45; F130 -1.80 -3.30 17.05; C133 1.17 -0.21 18.51; O134 1.82 0.65 18.82"}, {"state": "CO", "formula": "CO", "bader_charges_e": {"C1": 1.21}}, {"state": "the surface without its Zr atom and 4 F", "formula": "Zr₃₅O₄₈F₄₄", "other_starts_relaxed_by_dft_lie_higher_by_eV": [0.06, 0.09, 0.1, 0.12, 0.15, 1.17, 1.21, 1.3, 1.33, 1.37], "bonded_neighbours_Å": {"F123": "Zr105 1.89", "F126": "Zr111 1.89", "F121": "Zr102 1.89", "Zr105": "F123 1.89, F99 2.23, O92 2.12, O109 2.15, O89 2.19, O86 2.23, O79 2.25", "F124": "Zr106 1.90", "Zr112": "F127 1.88, F117 2.12, F100 2.24, F114 2.41, O85 2.06, O109 2.15, O89 2.16", "Zr106": "F124 1.90, F119 2.19, O88 2.11, O108 2.13, O85 2.16, O91 2.25, O80 2.30"}, "gap_eV": {"r²SCAN+rVV10": 4.55, "HSE06-D3(BJ)": 5.69}, "dipole_e_Å": 0.01, "positions_Å": "Zr105 8.45 9.46 14.56; Zr106 14.61 13.20 14.60; Zr112 11.37 10.92 15.24; F121 5.50 10.90 16.69; F123 8.24 9.57 16.44; F124 14.81 12.93 16.47; F126 4.81 7.33 17.01"}, {"state": "ZrF₄(CO)", "formula": "ZrCOF₄", "bonded_neighbours_Å": {"Zr1": "F5 1.90, F3 1.91, F2 1.91, F4 1.91, C6 2.70"}, "bader_charges_e": {"Zr1": 2.75, "F2": -0.7, "F3": -0.7, "F4": -0.7, "F5": -0.69, "C6": 1.2}, "homo_lumo_gap_eV": {"r²SCAN+rVV10": 7.01, "HSE06-D3(BJ)": 8.59}, "positions_Å": "Zr1 8.32 9.17 7.81; F2 9.12 7.70 6.89; F3 6.54 8.86 8.41; F4 9.45 10.02 9.10; F5 8.11 10.49 6.46; C6 8.62 7.30 9.73; O7 8.75 6.52 10.53"}, {"state": "ZrF₄", "formula": "ZrF₄", "bonded_neighbours_Å": {"Zr1": "F5 1.90, F3 1.90, F2 1.90, F4 1.90"}, "bader_charges_e": {"Zr1": 2.75, "F5": -0.69}}]}, "run_times": ["r²SCAN+rVV10 relaxation in our DFT code, with the learned potential PET-MAD choosing the steps, 39 runs (127 to 134 atoms): 41 to 286 s each on 16 vCPUs (AMD EPYC, AMD EPYC 9755, Intel Xeon).", "r²SCAN+rVV10 single point in our DFT code, with a search for lower electronic states, 39 runs (127 to 134 atoms): 79 to 370 s each on 16 vCPUs (AMD EPYC, AMD EPYC 9755, Intel Xeon).", "search for low forms with the learned potential PET-MAD and D3(BJ), 9 runs (127 to 134 atoms): 1,412 to 5,855 s each on 16 vCPUs (AMD EPYC, Intel Xeon).", "search for low forms with the learned potential PET-MAD and D3(BJ), 2 runs (132 atoms): 2,909 to 4,368 s each on 32 vCPUs (AMD EPYC, Intel Xeon).", "rev-vdW-DF2 single point in our DFT code, with a search for lower electronic states, 4 runs (127 to 134 atoms): 92 to 159 s each on 16 vCPUs (AMD EPYC 9755, Intel Xeon).", "RPBE single point in our DFT code, with a search for lower electronic states, 4 runs (127 to 134 atoms): 67 to 87 s each on 16 vCPUs (AMD EPYC, AMD EPYC 9755).", "HSE06-D3(BJ) single point in our DFT code, with a search for lower electronic states, 3 runs (127 to 132 atoms): 18 to 19 s each on one H100.", "ωB97M-V single point in our DFT code, with a search for lower electronic states, 3 runs (127 to 132 atoms): 46 to 52 s each on one H100.", "HSE06-D3(BJ) single point in our DFT code, with a search for lower electronic states (134 atoms): 760 s on 16 vCPUs (Intel Xeon).", "ωB97M-V single point in our DFT code, with a search for lower electronic states (134 atoms): 1,758 s on 16 vCPUs (AMD EPYC).", "search for a molecule's low forms with the learned potential OrbMol-v2, 3 runs (3 to 7 atoms): 7 to 16 s each on 8 vCPUs (AMD EPYC, Intel Xeon).", "r²SCAN+rVV10 relaxation of a molecule in our DFT code, with the learned potential OrbMol-v2 choosing the steps, 3 runs (2 to 7 atoms): 11 to 43 s each on 16 vCPUs (AMD EPYC).", "r²SCAN+rVV10 single point of a molecule in our DFT code, with a search for lower electronic states, 3 runs (2 to 7 atoms): 36 to 63 s each on 8 vCPUs (AMD EPYC).", "rev-vdW-DF2 single point of a molecule in our DFT code, with a search for lower electronic states, 3 runs (2 to 7 atoms): 18 to 70 s each on 8 vCPUs (AMD EPYC, Intel Xeon).", "RPBE single point of a molecule in our DFT code, with a search for lower electronic states, 3 runs (2 to 7 atoms): 11 to 40 s each on 8 vCPUs (AMD EPYC, Intel Xeon).", "HSE06-D3(BJ) single point of a molecule in our DFT code, with a search for lower electronic states (2 atoms): 18 s on 8 vCPUs (AMD EPYC).", "ωB97M-V single point of a molecule in our DFT code, with a search for lower electronic states (2 atoms): 92 s on 8 vCPUs (AMD EPYC).", "HSE06-D3(BJ) single point of a molecule in our DFT code, with a search for lower electronic states, 2 runs (5 to 7 atoms): 8 to 12 s each on one H200.", "ωB97M-V single point of a molecule in our DFT code, with a search for lower electronic states, 2 runs (5 to 7 atoms): 14 s each on one H200."]}